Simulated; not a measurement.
{"formula": "Bi(CO3)F", "space_group": "P-62m", "property": "electronic permittivity and Born charges", "method": {"name": "HSE06 perturbation theory, with the ions held, on the structure from r²SCAN", "program": "dft", "known_error": "In our tests of HSE06 on 19 crystals without moments, the electronic permittivity was typically 2% from the measured one, and at worst 35% too low."}, "notes": ["The indices and the reflectance, at normal incidence, hold well below the gap and above the vibrations, and the polarisability is by Clausius and Mossotti's relation. A single permittivity is a mean over directions, and the single index and the reflectance follow from the mean electronic permittivity. The principal indices are listed lowest first, and the birefringence is their spread.", "Tensors have x along a and y in the plane of a and b, and a Born tensor is that of the atom at its site's listed position, with a row for each direction of the field. An element's sites are numbered in the structure's order.", "The values leave out spin–orbit coupling.", "The remaining notes are on the crystal's structure and ground state.", "With spin–orbit coupling a gap in r²SCAN is usually too narrow, so it needn't be nearer the real one than the gap without."], "caution": "Some of these results are doubtful; see the notes after them.", "structure": {"cell": {"a": 7.118, "c": 4.836}, "sites": [["Bi", "3f", 0.3235, 0, 0], ["C", "3g", 0.6077, 0, 0.5], ["O", "3g", 0.4258, 0, 0.5], ["O", "6i", 0.6931, 0, 0.2677], ["F", "1a", 0, 0, 0], ["F", "2c", "1/3", "2/3", 0]], "relaxed_in": "r²SCAN", "starting_structure": "a guess, made by putting other elements into another crystal's structure, and relaxing or resizing it with learned potentials"}, "values": {"electronic_permittivity": 3.97, "refractive_index": 1.99, "principal_refractive_indices": [1.917, 1.917, 2.132], "birefringence": 0.215, "reflectance_below_the_gap": 0.11, "electronic_polarisability_Å3_per_formula_unit": 8.39, "electronic_permittivity_tensor": [[3.67, 0, 0], [0, 3.67, 0], [0, 0, 4.55]], "born_charges_e": [{"site": "Bi", "mean": 5.31, "tensor": [[4.97, 0, 0], [0, 5.48, 0], [0, 0, 5.47]]}, {"site": "C", "mean": 2.54, "tensor": [[3.3, 0, 0], [0, 0.11, 0], [0, 0, 4.21]]}, {"site": "O1", "mean": -1.93, "tensor": [[-2.4, 0, 0], [0, -0.5, 0], [0, 0, -2.9]]}, {"site": "O2", "mean": -2.08, "tensor": [[-1.74, 0, 0.91], [0, -1.44, 0], [1.13, 0, -3.07]]}, {"site": "F1", "mean": -1.8, "tensor": [[-2.43, 0, 0], [0, -2.43, 0], [0, 0, -0.53]]}, {"site": "F2", "mean": -1.73, "tensor": [[-2.24, -0.01, 0], [0.01, -2.24, 0], [0, 0, -0.71]]}]}, "ground_state": {"method": "r²SCAN", "program": "dft", "energy_above_hull_meV_per_atom": 13, "magnetic_order": "none"}, "notes_on_the_results": {"notes": ["The structure's stability wasn't tested in HSE06. In r²SCAN a vibration at Γ is imaginary, at 128i cm⁻¹.", "The remaining notes are on the crystal's structure and ground state.", "Without spin–orbit coupling, a wide gap in r²SCAN of an oxide of Bi is typically within about 10% of the measured edge of absorption."]}, "run_times": {"this_property": ["HSE06 single point (18 atoms, 12 k-points): 7 s on 16 vCPUs (AMD EPYC).", "HSE06 DFPT permittivity and Born charges with their ground state (18 atoms, 12 k-points, further k-points of its own for the field's response): 1.7 min on 16 vCPUs (Intel Xeon).", "Together these used 29 vCPU-minutes."]}}